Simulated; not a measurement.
{"formula": "BaMg2Al2N4", "space_group": "Cm", "property": "dielectric response", "method": {"name": "r²SCAN perturbation theory, at 0 K", "program": "our DFT code", "known_error": "In our tests against measurements, in r²SCAN, electronic permittivities of main-group and closed-shell compounds were typically 4% too high (65 crystals), and static ones under 20 were 4% off (85, mostly measured at room temperature)."}, "notes": ["The indices and the reflectance, at normal incidence, hold well below the gap and above the vibrations, and the polarisability is by Clausius and Mossotti's relation. A single permittivity is a mean over directions, and the single index and the reflectance follow from the mean electronic permittivity. The principal indices are listed lowest first, and the birefringence is their spread.", "Tensors have x along a and y in the plane of a and b, and a Born tensor is that of the atom at its site's listed position, with a row for each direction of the field. An element's sites are numbered in the structure's order.", "The listed frequencies are harmonic, at Γ and transverse, with each degenerate set given once. Stability away from Γ wasn't calculated.", "The static permittivity is for a cell that keeps its shape, so it leaves out any part from a piezoelectric strain.", "The remaining notes are on the crystal's structure and ground state.", "The gap in r²SCAN is typically 20 to 30% too narrow, by our tests."], "caution": "Some of these results are doubtful; see the notes after them.", "values": {"static_permittivity": 14.6, "electronic_permittivity": 5.18, "ionic_permittivity": 9.4, "refractive_index": 2.28, "principal_refractive_indices": [2.235, 2.287, 2.303], "birefringence": 0.068, "reflectance_below_the_gap": 0.152, "electronic_polarisability_Å3_per_formula_unit": 16.0, "static_permittivity_tensor": [[14.7, 0, -0.1], [0, 13.2, 0], [-0.1, 0, 15.9]], "electronic_permittivity_tensor": [[5.3, 0, -0.01], [0, 4.99, 0], [-0.01, 0, 5.23]], "born_charges_e": [{"site": "Ba", "mean": 2.87, "tensor": [[2.87, 0, -0.02], [0, 2.84, 0], [0.02, 0, 2.9]]}, {"site": "Mg1", "mean": 1.79, "tensor": [[1.75, 0, -0.04], [0, 1.67, 0], [-0.06, 0, 1.93]]}, {"site": "Mg2", "mean": 1.81, "tensor": [[1.84, 0, -0.04], [0, 1.61, 0], [0.03, 0, 1.96]]}, {"site": "Al1", "mean": 2.51, "tensor": [[2.61, 0, 0.03], [0, 2.71, 0], [-0.04, 0, 2.21]]}, {"site": "Al2", "mean": 2.49, "tensor": [[2.52, 0, 0.06], [0, 2.58, 0], [0.07, 0, 2.36]]}, {"site": "N1", "mean": -2.86, "tensor": [[-2.51, 0, 0], [0, -3.2, 0], [0.04, 0, -2.86]]}, {"site": "N2", "mean": -2.88, "tensor": [[-2.98, 0, -0.36], [0, -3.03, 0], [-0.3, 0, -2.63]]}, {"site": "N3", "mean": -2.84, "tensor": [[-2.85, 0, -0.05], [0, -2.66, 0], [-0.13, 0, -3.03]]}, {"site": "N4", "mean": -2.88, "tensor": [[-3.26, 0, 0.42], [0, -2.52, 0], [0.38, 0, -2.85]]}], "infrared_active_frequencies_cm-1": [108, 135, 145, 209, 244, 258, 309, 324, 326, 344, 375, 389, 473, 499, 513, 540, 541, 556, 583, 593, 599, 621, 661, 737], "permittivity_that_each_adds": [1.36, 1.26, 1.14, 0.27, 0.97, 0.0, 0.27, 0.0, 0.0, 0.39, 0.13, 0.1, 0.13, 0.2, 0.55, 0.28, 0.44, 0.55, 0.12, 0.52, 0.25, 0.33, 0.1, 0.04], "other_optical_frequencies_cm-1": [], "highest_polar_longitudinal_frequency_cm-1": 775}, "structure": {"cell": {"a": 11.581, "b": 3.387, "c": 8.254, "beta": 134.47}, "sites": [["Ba", "2a", 0, 0, 0], ["Mg", "2a", 0.1838, 0, 0.8214], ["Mg", "2a", 0.3785, 0, 0.5513], ["Al", "2a", 0.6459, 0, 0.4567], ["Al", "2a", 0.8155, 0, 0.1887], ["N", "2a", 0.2256, 0, 0.6176], ["N", "2a", 0.4151, 0, 0.2161], ["N", "2a", 0.6161, 0, 0.8714], ["N", "2a", 0.7601, 0, 0.357]], "relaxed_in": "r²SCAN", "starting_structure": "a calculated one, made by putting other elements into a structure from the Materials Project or the Crystallography Open Database and relaxing it with the learned potential PET-OMat"}, "ground_state": {"method": "r²SCAN", "program": "our DFT code", "energy_above_hull_meV_per_atom": 6, "magnetic_order": "none"}, "repeats": [{"of": "the dielectric response", "report": ["VASP calculated the response to a field from finite fields, and the vibrations at Γ from displacements in r²SCAN, for the crystal as our DFT code relaxed it.", "Electronic permittivity ε∞, with the ions held: 4.96 along b, and from 5.21 to 5.29 in the plane of a and c, with a mean of 5.15. Well below the gap and above the vibrations, the mean gives a refractive index of 2.270, and the birefringence is 0.072.", "Born charges in e, as means over directions, with their range over an element's sites: Ba +2.86, Mg +1.79 to +1.81, Al +2.47 to +2.49, N −2.87 to −2.84.", "Static permittivity, with the ions free and the cell held: 13.0 along b, and from 14.6 to 15.7 in the plane of a and c, with a mean of 14.4. Of the 9.27 that the ions add to the mean, 1.33 comes from the vibration at 109 cm⁻¹ (kinetic energy 54% Ba, 17% N, 16% Al and 14% Mg), 1.23 from that at 135 cm⁻¹ (48% Ba, 19% N, 18% Mg and 15% Al) and 1.13 from that at 146 cm⁻¹ (49% Ba, 19% N, 17% Al and 15% Mg). The polar vibrations' mean frequency, weighted by what each adds and taken over inverse squares, is 184 cm⁻¹.", "Optical vibrations at Γ, without the longitudinal shift, run from 109 to 739 cm⁻¹, and number 24. The lowest one's kinetic energy is 54% Ba, 17% N, 16% Al and 14% Mg, and the highest one's 87% N. With the field that a long polar wave brings, the highest frequency in any direction is 777 cm⁻¹, and that vibration's kinetic energy is 77% N and 20% Al.", "VASP's response to a field is on a fixed k-mesh, and unlike our DFT code's has no test of its own error. We set its finite fields up to 2.5 times as strong as those from which VASP warns of tunnelling."]}], "notes_on_the_results": {"notes": ["The k-mesh may be coarse for the vibrations. It wasn't refined further, since a small error in their forces would change the static permittivity by under 4%.", "Of the 9.40 that the ions add to the mean permittivity, 1.36 comes from the vibration at 108 cm⁻¹ (kinetic energy 54% Ba, 17% N, 16% Al and 14% Mg), 1.26 from that at 135 cm⁻¹ (48% Ba, 19% N, 18% Mg and 15% Al) and 1.14 from that at 145 cm⁻¹ (49% Ba, 19% N, 17% Al and 15% Mg). The polar vibrations' mean frequency, weighted by what each adds and taken over inverse squares, is 183 cm⁻¹.", "The lowest optical vibration's kinetic energy is 54% Ba, 17% N, 16% Al and 14% Mg, and the highest one's 88% N.", "The remaining notes are on the crystal's structure and ground state.", "The crystal lies 6 meV per atom above another structure of this formula, one from our own calculations in space group P4/m."]}, "run_times": {"this_property": ["Our DFT code, r²SCAN DFPT Γ-point phonons, permittivity and Born charges with their ground state (9 atoms, 144 k-points, further k-points of its own for the field's response): 28 s on 16 vCPUs (AMD EPYC)."]}}